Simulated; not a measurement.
{"formula": "Ca9In3O2", "space_group": "C2/m", "property": "vacancy", "of": {"defect": "In vacancy", "site": ["In", "4i", 0.1645, 0, 0.663], "charge": 0}, "method": {"name": "r²SCAN supercell, relaxed in a fixed cell", "program": "dft", "known_error": "In 25 pure metals the vacancy's energy was 0.3 eV from the measured one on average and up to 1.1 eV off; no alloy or metallic compound was checked, and of magnetic compounds only two oxides, whose O vacancies were 0.3 and 0.9 eV too high."}, "notes": ["It is in a ferrimagnetic supercell of 112 atoms that repeats every 11.3 Å.", "In the compound the chemical potential of In is at most its element's, and wherever it is lower, the vacancy costs less by as much.", "An element's sites are numbered in the order in which the structure lists them.", "The remaining notes are on the crystal's structure and ground state.", "r²SCAN can give a metal moments that are too large, or that the real one lacks, and can choose the wrong order."], "values": {"formation_energy_with_its_atom_put_in_its_element_eV": 2.19, "the_same_with_no_atom_moved_eV": 2.48, "element_as": "tetragonal In (space group I4/mmm)", "change_of_net_moment_muB": -0.1}, "structure": {"cell": {"a": 11.847, "b": 7.118, "c": 8.568, "beta": 93.55}, "sites": [["Ca", "2a", 0, 0, 0], ["Ca", "4e", 0.25, 0.25, 0], ["Ca", "4i", 0.3341, 0, 0.3219], ["Ca", "8j", 0.0915, 0.2379, 0.3236], ["In", "2b", 0, 0.5, 0], ["In", "4i", 0.1645, 0, 0.663], ["O", "4i", 0.1688, 0, 0.1646]], "relaxed_in": "r²SCAN", "starting_structure": "a calculated one from the Alexandria database"}, "ground_state": {"method": "r²SCAN", "program": "dft", "energy_above_hull_meV_per_atom": 22, "magnetic_order": "ferrimagnetic", "kind_of_order_is_decided_in_this_method": false}, "notes_on_the_results": {"notes": ["Of the sites that DFT relaxed, the cheapest is In2.", "Relaxing moves the nearest atoms: 12 Ca by 0.06 to 0.18 Å outwards.", "A learned potential (PET-OMat) gave DFT its first guesses, and found no other low minimum by pushing the atoms around this vacancy. Also relaxed: another In2, at the same energy (its largest move is Ca's 0.18 Å); a third In2, 0.01 eV higher (its largest move is Ca's 0.18 Å); a fourth In2, 0.01 eV higher (its largest move is Ca's 0.18 Å); In1, 0.12 eV higher; another In1, 0.12 eV higher.", "The remaining notes are on the crystal's structure and ground state.", "The crystal's relaxation began in space group P-3m1 with 14 atoms in the primitive cell, and didn't keep that symmetry."]}, "run_times": {"this_property": ["Choice of a supercell: 1 s on 16 vCPUs (AMD EPYC).", "The learned potential PET-OMat, relaxations of a supercell with a vacancy (111 atoms, 6 defect positions): 74 s on 16 vCPUs (AMD EPYC).", "r²SCAN relaxation in a fixed cell, 7 runs (8 k-points, spin-polarised): from 26 min (111 atoms, 4 steps) to 49 min (111 atoms, 6 steps) on 16 vCPUs (Intel Xeon), summing to 3.9 h.", "r²SCAN single point, 8 runs (spin-polarised): from 4.5 min (56 atoms, 16 k-points) to 32 min (56 atoms, 120 k-points) on 16 vCPUs (Intel Xeon), summing to 2.7 h.", "r²SCAN single point, 6 runs (111 atoms, 60 k-points, spin-polarised): 62 min to 1.7 h each on 32 vCPUs (Intel Xeon), summing to 7.7 h.", "Together these used 351 vCPU-hours.", "Its runs, timed or not, include those on the perfect crystal, but not any shared ones behind its element's energy."]}}